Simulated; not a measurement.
{"formula": "BiSeI", "space_group": "Pnma", "property": "effective masses", "method": {"name": "r²SCAN+rVV10 without spin–orbit coupling or phonons, as the bare bands' conductivity masses, averaged over each edge's carriers at 300 K", "program": "The DFT code and BoltzTraP2 26.3.1", "known_error": "Without spin–orbit coupling, masses in compounds of Tl, Pb, Bi, Po or At can be far off, and in our tests on two lead chalcogenides were about four times the measured ones or more."}, "notes": ["A carrier's mass is the harmonic mean over directions.", "The distance to the next band is the least at one k-point, among the states within 0.1 eV of the edge.", "Spin–orbit coupling on its heavy atoms can change the masses markedly.", "Coordinates of k are in the reciprocal axes of the conventional cell.", "The remaining notes are on the crystal's structure and ground state.", "Without spin–orbit coupling, the gap in r²SCAN+rVV10 of a compound of Pb, Bi or Po can be far wider than the real one, as it is in PbTe and Bi₂Te₃.", "With spin–orbit coupling a gap in r²SCAN+rVV10 is usually too narrow, so it needn't be nearer the real one than the gap without."], "caution": "Some of these results are doubtful; see the notes after them.", "structure": {"cell": {"a": 8.795, "b": 4.226, "c": 10.663}, "sites": [["Bi", "4c", 0.1256, 0.25, 0.1285], ["Se", "4c", 0.3313, 0.25, 0.4511], ["I", "4c", 0.0152, 0.25, 0.6735]], "relaxed_in": "r²SCAN+rVV10", "starting_structure": "a measured one from the Crystallography Open Database"}, "values": {"electron_mass_mₑ": 0.35, "electron_masses_by_direction_mₑ": {"along b": 0.22, "along c": 0.37, "along a": 0.8}, "electron_density_of_states_mass_mₑ": 0.97, "effective_density_of_conduction_states_at_300_K_per_cm3": 2.4e+19, "conduction_bottom_at": "near k = (0.3, 0.01, 0.38)", "distance_to_the_next_conduction_band_eV": 0.0, "hole_mass_mₑ": 0.98, "hole_masses_by_direction_mₑ": {"along c": 0.78, "along b": 1.0, "along a": 1.2}, "hole_density_of_states_mass_mₑ": 3.0, "effective_density_of_valence_states_at_300_K_per_cm3": 1.3e+20, "valence_top_at": "near k = (0.01, 0, 0.42)", "distance_to_the_next_valence_band_eV": 0.0}, "ground_state": {"method": "r²SCAN+rVV10", "program": "dft", "energy_above_hull_meV_per_atom": 0, "magnetic_order": "none"}, "notes_on_the_results": {"notes": ["With spin–orbit coupling the conduction bottom is at Γ, so the electrons' masses may differ from these."]}, "run_times": {"this_property": ["r²SCAN+rVV10 single point with band energies, 6 runs (12 atoms, 36 k-points): from 11 s (bands at 36 k-points) to 28 s (bands at 320 k-points) on 16 vCPUs (AMD EPYC), summing to 2.2 min.", "r²SCAN+rVV10 single point with band energies (12 atoms, 36 k-points, bands at 2 k-points): 13 s on 4 vCPUs (AMD EPYC).", "BoltzTraP2, band interpolation and Boltzmann transport (12 atoms, 7 bands, 692 irreducible k-points): 14 s on 4 vCPUs (AMD EPYC).", "Together these used 38 vCPU-minutes."]}}